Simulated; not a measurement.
{"formula": "KAuS", "space_group": "Cmcm", "property": "effective masses", "method": {"name": "r²SCAN+rVV10 without spin–orbit coupling or phonons, as the bare bands' conductivity masses, averaged over each edge's carriers at 300 K", "program": "The DFT code and BoltzTraP2 26.3.1", "known_error": "In our tests against HSE06 with spin–orbit coupling, r²SCAN's mean masses were 8% off for the electrons of 12 semiconductors and 13% off for the holes of nine, which were mostly too light."}, "notes": ["A carrier's mass is the harmonic mean over directions.", "The distance to the next band is the least at one k-point, among the states within 0.1 eV of the edge.", "Spin–orbit coupling on its heavy atoms can change the masses markedly.", "Coordinates of k are in the reciprocal axes of the conventional cell.", "The remaining notes are on the crystal's structure and ground state.", "The gap in r²SCAN+rVV10 is typically 20 to 30% too narrow, by our tests.", "With spin–orbit coupling a gap in r²SCAN+rVV10 is usually too narrow, so it needn't be nearer the real one than the gap without."], "caution": "The crystal's structure or ground state is in some doubt; see the notes after the results.", "values": {"electron_mass_mₑ": 0.46, "electron_masses_by_direction_mₑ": {"along c": 0.24, "along a": 0.8, "along b": 0.9}, "electron_density_of_states_mass_mₑ": 0.77, "effective_density_of_conduction_states_at_300_K_per_cm3": 1.7e+19, "conduction_bottom_at": "near k = (0, 0.1, 0)", "distance_to_the_next_conduction_band_eV": 0.11, "hole_mass_mₑ": 1.1, "hole_masses_by_direction_mₑ": {"along c": 0.57, "along a": 1.5, "along b": 2.9}, "hole_density_of_states_mass_mₑ": 1.2, "effective_density_of_valence_states_at_300_K_per_cm3": 3.4e+19, "valence_top_at": "zone-boundary point k = (0, 1, 0)", "distance_to_the_next_valence_band_eV": 0.7}, "structure": {"cell": {"a": 6.237, "b": 7.841, "c": 6.446}, "sites": [["K", "4c", 0, 0.3723, 0.25], ["Au", "4a", 0, 0, 0], ["S", "4c", 0, 0.7872, 0.25]], "relaxed_in": "r²SCAN+rVV10", "starting_structure": "a measured one from the Crystallography Open Database"}, "ground_state": {"method": "r²SCAN+rVV10", "program": "dft", "energy_above_hull_meV_per_atom": 0, "magnetic_order": "none"}, "notes_on_the_results": {"notes": ["The remaining notes are on the crystal's structure and ground state.", "Only estimates put some other structures of this formula higher, so one may still be lower. They rest partly on a stored DFT result in the DFT code's r²SCAN, shifted by a fit to the scale of the DFT code's r²SCAN+rVV10, and partly on a structure that a learned potential relaxed, and DFT didn't."]}, "run_times": {"this_property": ["r²SCAN+rVV10 single point with band energies, 2 runs (6 atoms, 60 k-points): 5 s (bands at 1 k-point) and 7 s (bands at 63 k-points) on 4 vCPUs (AMD EPYC).", "r²SCAN+rVV10 single point with band energies, 5 runs (6 atoms, 60 k-points): from 7 s (bands at 249 k-points) to 13 s (bands at 280 k-points) on 16 vCPUs (AMD EPYC), summing to 49 s.", "BoltzTraP2, band interpolation and Boltzmann transport (6 atoms, 4 bands, 810 irreducible k-points): 30 s on 4 vCPUs (AMD EPYC).", "Together these used 16 vCPU-minutes."]}}